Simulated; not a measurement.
{"formula": "K2TlGa3F12", "space_group": "R-3m", "property": "orbital make-up of the electronic states", "method": {"name": "r²SCAN, with Löwdin's projections of the states", "program": "our DFT code", "known_error": "In our tests on 61 crystals, our DFT code and VASP agreed within 0.05 eV on a centre and 1 point on a share nine times in ten, but another choice of orbitals often changes a share by 10 to 60% of itself, and typically moves a centre by 0.1 eV, or by 0.3 for an early metal's d and 0.7 for a metal's p."}, "notes": ["Our DFT code projects the states on free atoms' orbitals, made orthogonal by Löwdin's method, and our own script averages over energy, so counts and shares are approximate.", "A shell's centre is the mean energy of the middle 80% of its filled states, over all its element's atoms, and its marks are the means around their 10% and 90% points. Its count includes its share of the bonds, so a formally empty shell has one too.", "What a shell has below the lowest energy that is counted, as in the 2s bands of N, O and F, is left out, so its count can be short.", "Energies are from the valence-band top, and states are counted down to −12 eV, or −17 for K 3p, Tl 6s and Ga 4s. A shell may have gaps between its marks, so its centre is a mean and needn't be a level. Weight in a distant band can pull a mark far out, and the centre too.", "The shares of the highest filled and the lowest empty state are means over any states that are degenerate with them. Those within 0.3 eV can differ, since a flatter band nearby can outweigh that state.", "The rest of the states lies in shells that aren't named, such as most elements' outer s, or in no orbital, as between the atoms. At the lowest empty state it is so large that the named shells are a poor description. Most metals' empty p shells aren't projected on, so their neighbours' counts and shares take in part of that weight.", "These states are calculated without spin–orbit coupling, which would split Tl 6p.", "The remaining notes are on the crystal's structure and ground state.", "Without spin–orbit coupling, the gap in r²SCAN of a halide of Tl or Pb is typically about 10% too narrow."], "values": {"filled_shells": {"K 3p": {"electrons_per_atom": 6.0, "centre_eV": -11.38, "lower_mark_eV": -11.4, "upper_mark_eV": -11.3}, "Tl 6s": {"electrons_per_atom": 1.8, "centre_eV": -1.43, "lower_mark_eV": -4.7, "upper_mark_eV": 0.0}, "Tl 6p": {"electrons_per_atom": 0.4, "centre_eV": -3.3, "lower_mark_eV": -4.6, "upper_mark_eV": -2.3}, "Ga 4s": {"electrons_per_atom": 0.4, "centre_eV": -6.89, "lower_mark_eV": -7.6, "upper_mark_eV": -4.7}, "Ga 4p": {"electrons_per_atom": 0.6, "centre_eV": -4.86, "lower_mark_eV": -6.4, "upper_mark_eV": -3.2}, "F 2p": {"electrons_per_atom": 5.6, "centre_eV": -3.27, "lower_mark_eV": -5.6, "upper_mark_eV": -2.1}}, "shares_within_0.3_eV_of_the_valence_band_top_percent": {"Tl 6s": 56, "F 2p": 40, "Ga 4p": 1, "the rest": 3}, "shares_within_0.3_eV_of_the_conduction_band_bottom_percent": {"Ga 4s": 34, "F 2p": 13, "Tl 6p": 13, "Tl 6s": 3, "Ga 4p": 2, "the rest": 34}, "shares_of_the_highest_filled_state_percent": {"Tl 6s": 56, "F 2p": 41, "Ga 4p": 1, "the rest": 1}, "shares_of_the_lowest_empty_state_percent": {"Ga 4s": 35, "F 2p": 11, "Tl 6s": 7, "the rest": 47}}, "structure": {"cell": {"a": 7.319, "c": 17.86}, "sites": [["K", "6c", 0, 0, 0.3752], ["Tl", "3a", 0, 0, 0], ["Ga", "9d", 0.5, 0, 0.5], ["F", "18h", 0.1282, 0.8718, 0.1488], ["F", "18h", 0.1374, 0.8626, 0.7335]], "relaxed_in": "r²SCAN", "starting_structure": "a calculated one from the Alexandria database"}, "ground_state": {"method": "r²SCAN", "program": "our DFT code", "energy_above_hull_meV_per_atom": 30, "magnetic_order": "none"}, "notes_on_the_results": {"notes": ["The highest energy at which K 3p holds most of the states is −11.31 eV, and the next band begins 2.75 eV above that."]}, "run_times": {"this_property": ["Our DFT code, r²SCAN single point with density of states (18 atoms, 5×5×5 k-mesh, 10×10×10 k-mesh for the density of states): 43 s on 16 vCPUs (Intel Xeon)."]}}